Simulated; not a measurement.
{"formula": "Cu2ZrTeSeS", "space_group": "C2/m", "property": "orbital make-up of the electronic states", "method": {"name": "r²SCAN, with Löwdin's projections of the states", "program": "our DFT code", "known_error": "In our tests on 61 crystals, our DFT code and VASP agreed within 0.05 eV on a centre and 1 point on a share nine times in ten, but another choice of orbitals often changes a share by 10 to 60% of itself, and typically moves a centre by 0.1 eV, or by 0.3 for an early metal's d and 0.7 for a metal's p."}, "notes": ["Our DFT code projects the states on free atoms' orbitals, made orthogonal by Löwdin's method, and our own script averages over energy, so counts and shares are approximate.", "A shell's centre is the mean energy of the middle 80% of its filled states, over all its element's atoms, and its marks are the means around their 10% and 90% points. Its count includes its share of the bonds, so a formally empty shell has one too.", "Energies are from the valence-band top, and states are counted down to −12 eV, or −17 for Zr 4d, Te 5s, Te 5p, Se 4p and S 3p. A shell may have gaps between its marks, so its centre is a mean and needn't be a level. Weight in a distant band can pull a mark far out, and the centre too.", "The shares of the highest filled and the lowest empty state are means over any states that are degenerate with them. Those within 0.3 eV can differ, since a flatter band nearby can outweigh that state.", "The rest of the states lies in shells that aren't named, such as most elements' outer s, or in no orbital, as between the atoms. Most metals' empty p shells aren't projected on, so their neighbours' counts and shares take in part of that weight.", "These states are calculated without spin–orbit coupling, which would split Se 4p and Te 5p.", "The remaining notes are on the crystal's structure and ground state.", "r²SCAN puts Cu's and Ag's filled d levels too high, so such a compound's gap is typically 0.6 to 1.1 eV too narrow, and can close."], "values": {"filled_shells": {"Cu 3d": {"electrons_per_atom": 9.7, "centre_eV": -2.91, "lower_mark_eV": -4.3, "upper_mark_eV": -1.6}, "Zr 4d": {"electrons_per_atom": 2.8, "centre_eV": null, "lower_mark_eV": null, "upper_mark_eV": -1.0}, "Te 5s": {"electrons_per_atom": 1.8, "centre_eV": -11.42, "lower_mark_eV": -11.9, "upper_mark_eV": -6.8}, "Te 5p": {"electrons_per_atom": 4.5, "centre_eV": -2.93, "lower_mark_eV": -5.2, "upper_mark_eV": -0.9}, "Se 4p": {"electrons_per_atom": 4.8, "centre_eV": -4.04, "lower_mark_eV": -6.0, "upper_mark_eV": -1.4}, "S 3p": {"electrons_per_atom": 4.7, "centre_eV": -4.27, "lower_mark_eV": -5.7, "upper_mark_eV": -1.8}}, "shares_within_0.3_eV_of_the_valence_band_top_percent": {"Te 5p": 44, "Cu 3d": 23, "Zr 4d": 22, "Se 4p": 5, "S 3p": 2, "the rest": 4}, "shares_within_0.3_eV_of_the_conduction_band_bottom_percent": {"Zr 4d": 70, "S 3p": 7, "Cu 3d": 5, "Se 4p": 4, "Te 5p": 1, "the rest": 12}, "shares_of_the_highest_filled_state_percent": {"Te 5p": 45, "Zr 4d": 28, "Cu 3d": 21, "Se 4p": 2, "S 3p": 1, "the rest": 3}, "shares_of_the_lowest_empty_state_percent": {"Zr 4d": 73, "S 3p": 8, "Cu 3d": 3, "Se 4p": 2, "the rest": 13}}, "structure": {"cell": {"a": 19.241, "b": 3.913, "c": 6.917, "beta": 96.8}, "sites": [["Cu", "4i", 0.0418, 0, 0.1625], ["Cu", "4i", 0.2861, 0, 0.5693], ["Zr", "4i", 0.3543, 0, 0.9557], ["Te", "4i", 0.4197, 0, 0.6145], ["Se", "4i", 0.2467, 0, 0.2179], ["S", "4i", 0.0841, 0, 0.8671]], "relaxed_in": "r²SCAN", "starting_structure": "a calculated one from the Open Quantum Materials Database"}, "ground_state": {"method": "r²SCAN", "program": "our DFT code", "energy_above_hull_meV_per_atom": 45, "magnetic_order": "none"}, "notes_on_the_results": {"notes": ["Part of Zr 4d lies far down, among the s bands, which pull its lower mark down to −9.1 eV, and can pull its centre too, which comes out at −3.53 eV, so neither is given as a value."]}, "run_times": {"this_property": ["Our DFT code, r²SCAN single point with density of states (12 atoms, 320 k-points, 1,800-point k-mesh for the density of states): 59 s on 16 vCPUs (AMD EPYC)."]}}